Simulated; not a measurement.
{"film": "amorphous In–Ga–Zn oxide (In:Ga:Zn = 1:4:1)", "defect": "one added H", "method": "Plane-wave PAW DFT in VASP 6.6.1, with the potentials In_d, Ga_d_GW, Zn, O and H, at 450 eV, in a periodic amorphous cell of about 72 metal atoms, made self-consistent at the one k-point (¼, ¼, ¼). Each run begins with a rough one in PBEsol, which in a charged cell gives a BRMIX warning, as it starts from neutral atoms. Every run is a single point at a structure that r²SCAN relaxed in our DFT code, in a cell that a learned potential had quenched. A defect's structure is a minimum from a search about one site. It needn't be the lowest there, nor its charge the stable one. The cell has one defect for about 100 O, and a uniform background cancels any charge. Its O are matched to the perfect film's by the least movement, which also names any vacant site, and a distance from the defect is from the nearest of that site and its H. r²SCAN and LAK are meta-GGAs, and HSE06 is a screened hybrid. A shift is a core electron's binding energy, as XPS sees it, less its element's mean in the perfect cell. An initial-state shift has no hole, and is that of the depth of r²SCAN's 1s level, for the metals too. A shift with the hole comes from the cost in total energy of taking an electron from one atom's O 1s, In 3d, Ga 2p or Zn 2p shell and out of the cell, while the valence electrons relax, without spin, and the atoms and the other core electrons are held. That cost less the 1s level's depth is set against its mean over eight O, or two atoms of that metal, drawn at random from the perfect cell, and the difference is added to the initial-state shift. A defect's cell is aligned with the perfect one on the levels of the half of the atoms that lie furthest from the defect. The atoms described are any hydroxyl's O, the nearest metal to any H on metal and, where electrons are trapped, the nearby metal or pair of metals whose spheres gain most s electrons in r²SCAN. Beside an H, those must also match the metals that hold the electrons in our DFT code. If that leaves no O or no metal, the most changed one is added, which is that within 4 Å whose 1s level the defect moves most, up or down. In, Ga and Zn count as bonded to O within 2.65, 2.35 and 2.5 Å, and to H within 2.45, 2.2 and 2.25, and H to O within 1.3.", "film's_making": "The film is modelled by 8 cubic, periodic and stoichiometric cells of 174 atoms, with no surface and no hydrogen of their own. A learned potential cooled each from a melt, at 10 K/ps from 1,900 to 700 K, at no pressure. r²SCAN relaxed the cells to zero pressure, though a cube keeps a shear stress of about 1 GPa, and aged them: it put a vacancy (neutral, and +2) or a proton at each O, or a hydride beside each metal atom, relaxed, undid that and relaxed again, and kept any form that was over 0.04 eV lower with no O–O or metal–metal bond. A wider search can still find lower ones. A sputtered or ALD film isn't made so, and its structure may differ.", "known_errors": "An initial-state shift can have the wrong sign beside a defect: in our first 450 or so defects, r²SCAN's hole added 0.4 to 1.0 eV at a hydroxyl, and took 0.3 to 1.0 eV from a metal with trapped electrons, 0.2 ± 0.1 from a hydride's metal and 0.1 ± 0.2 from an O beside a vacancy. Beside a charged defect that was alone, with no free carriers, the shifts would be roughly 0.2 eV higher for each positive charge and lower for each negative one, which can be 100% of them, and that isn't added. The few drawn atoms leave the zero of the shifts with a hole unsure by about 0.04 eV, or 8% of a shift of 0.5 eV. In five defects' cells, a cutoff of 600 eV or four k-points moved r²SCAN's shifts by at most 0.01 eV, or 2% of their mean size. Between gases, such shifts were within about 5% of those of PySCF with all electrons, though each metal had only two or three gases. No larger cell was tried, and no second code has repeated a film.", "lab_check": "Against hydroxyls' measured O 1s shifts in eight crystalline hydroxides and oxyhydroxides, r²SCAN's were 14% (0.16 eV) off on average, mostly too small, which passes our bar of 25%. LAK's and HSE06's were 12% off. In amorphous InGaZnO₄, ZnGa₂O₄ and ZnAl₂O₄, seven separations of O 1s from a metal's line, less the same in that metal's own oxide, were 92% (0.23 eV) off in r²SCAN, which misses that bar, though the sources themselves scatter by 0.1 to 0.3 eV. The shifts of metal–metal bonds in GaSe and InSe had the right sign and were 33% too small, but are too few for a test. No shift at a vacancy or a hydride was checked.", "series": "XPS shifts: added H atoms in amorphous In–Ga–Zn oxide (In:Ga:Zn = 1:4:1)", "cell": {"name": "cell 6, site 145", "atoms_with_no_defect": "In12 Ga48 Zn12 O102", "side_Å": 13.08, "film's_density_g/cm³": 5.53}, "charge": "+1", "hydrogen_is": "a hydroxyl", "atoms_within_4_Å_of_the_defect_or_described_below,_by_their_numbers_in_this_cell,_xyz_in_Å": "H 174: 0.00 0.00 0.00; O 85: 0.32 0.18 0.90; O 173: 1.11 -2.06 -0.23; Ga 57: 1.74 1.42 0.94; In 8: 0.33 -2.01 1.76; O 117: -2.59 -0.10 -0.75; O 145: -0.69 0.25 -2.87; Ga 32: -2.56 1.64 -0.03; Zn 71: -0.63 1.51 2.64; O 94: -1.51 2.54 1.18; O 151: -1.77 -2.30 1.39; O 86: 1.80 2.69 -0.34; Ga 54: -2.75 -1.91 -0.21; In 2: 3.01 -1.56 0.33; O 169: -1.43 -2.71 -1.59; O 112: 3.32 0.42 0.97; O 136: 1.23 2.09 2.56; Ga 42: -1.01 -1.54 -3.01; O 137: -2.13 2.27 -1.74; O 115: 2.56 0.54 -2.45; O 74: -2.09 0.31 3.02; O 89: 0.41 -1.02 3.66; Ga 21: -2.67 0.74 -2.76; Ga 23: 2.37 2.33 -2.11; In 9: 0.74 -3.54 -1.62", "atoms": [{"line": "O 1s of atom 85", "is": "a hydroxyl's O", "neighbours_(and_how_many_O_each_metal_has)": "Ga at 1.89 Å (4 O), In at 2.35 Å (6 O), Zn at 2.38 Å (5 O); H at 0.970 Å", "from_the_defect_Å": 0.97, "in_the_perfect_film": "Ga at 1.82 Å (4 O), Zn at 2.00 Å (4 O), In at 2.12 Å (6 O)", "moved_from_there_Å": 0.18, "initial-state_shift_in_r²SCAN_eV": 0.76, "of_which_the_change_from_the_perfect_film_eV": 1.86, "shift_with_the_hole_eV": {"r²SCAN": 1.36, "LAK": 1.46, "HSE06": 1.37}}, {"line": "Ga 2p of atom 57", "is": "the most changed metal within 4 Å", "neighbours": "O at 1.81, 1.82, 1.86 and 1.89 Å; nearest metal Zn at 2.92 Å", "from_the_defect_Å": 2.44, "in_the_perfect_film": "O at 1.82, 1.83, 1.85 and 1.89 Å; nearest metal Zn at 2.71 Å", "moved_from_there_Å": 0.1, "initial-state_shift_in_r²SCAN_eV": 0.04, "of_which_the_change_from_the_perfect_film_eV": 0.57, "shift_with_the_hole_eV": {"r²SCAN": 0.09, "LAK": 0.09, "HSE06": 0.09}}], "other_atoms_within_4_Å": {"columns": "the atom (and its neighbours), its distance from the defect in Å, its initial-state shift in r²SCAN, and the change in that from the perfect film, in eV", "rows": ["O 173 (In3) 2.35 -0.45 0.34", "In 8 (6 O) 2.69 -0.09 0.44", "O 117 (Ga3) 2.69 -0.23 0.12", "O 145 (Ga3) 2.96 -0.17 0.15", "Ga 32 (4 O) 3.04 0.00 0.09", "Zn 71 (5 O, was 4 O) 3.10 -0.07 0.45", "O 94 (InGaZn) 3.18 -0.19 0.11", "O 151 (InGa2Zn) 3.22 0.25 0.15", "O 86 (Ga2Zn) 3.26 0.15 0.18", "Ga 54 (5 O) 3.35 0.14 0.10", "In 2 (5 O) 3.41 -0.15 0.18", "O 169 (InGa2Zn) 3.45 0.03 0.06", "O 112 (InGa2) 3.48 0.35 0.22", "O 136 (InGaZn) 3.52 -0.07 0.47", "Ga 42 (4 O) 3.53 -0.04 0.07", "O 137 (InGa2) 3.57 -0.24 0.05", "O 115 (Ga2) 3.58 -0.32 -0.20", "O 74 (Ga2Zn) 3.68 -0.33 -0.02", "O 89 (InGaZn) 3.82 -0.25 0.27", "Ga 21 (6 O) 3.91 -0.12 0.04", "Ga 23 (4 O) 3.94 -0.31 0.00", "In 9 (6 O) 3.96 -0.25 0.09"]}, "initial-state_shifts_in_r²SCAN_of_the_cell's_101_O_other_than_a_hydroxyl's": {"mean_change_from_the_perfect_film_of_the_13_within_4_Å_eV": 0.15, "greatest_eV": {"here": 0.88, "at_the_same_sites_in_the_perfect_film": 0.88}, "number_over_+0.8_eV": {"here": 1, "at_the_same_sites_in_the_perfect_film": 1}}, "rough_addition_to_the_shifts_beside_the_defect_if_it_were_alone,_with_no_background_or_free_carriers,_as_a_point_charge_in_the_film's_calculated_static_permittivity_eV": 0.21, "mean_seconds_for_one_hole_on_16_vCPUs,_with_the_last_two_starting_from_r²SCAN's_orbitals": {"the start in PBEsol": 268, "r²SCAN": 425, "LAK": 420, "HSE06": 2574}, "run_times": ["r²SCAN ground state, with core levels and field gradients, in VASP, 2 runs (174 to 175 atoms): 579 to 820 s each on 16 vCPUs (AMD EPYC, Intel Xeon).", "single points with a core hole in r²SCAN, then LAK, then HSE06, in VASP, 2 runs (175 atoms): 3,184 to 4,192 s each on 16 vCPUs (AMD EPYC, Intel Xeon).", "LAK ground state, with core levels and field gradients, in VASP (175 atoms): 1,253 s on 16 vCPUs (Intel Xeon).", "HSE06 ground state, with core levels and field gradients, in VASP (175 atoms): 5,864 s on 16 vCPUs (Intel Xeon)."]}